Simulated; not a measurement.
{"formula": "KF·2H2O", "space_group": "Pmc2_1", "property": "point defect", "of": {"defect": "K vacancy"}, "method": {"name": "r²SCAN+rVV10 supercell at one k-point, searched from several starting structures in PBEsol, corrected for its size, and set against HSE06's band edges", "program": "VASP 6.6.1, with our DFT code for the band edges and the permittivity, and pydefect 0.10.1 for the correction", "known_error": "This sort of defect wasn't checked systematically, but donors' levels deeper than 0.1 eV were 0.4 eV from measured ones on average, and anion vacancies' 0.6 eV, and localised holes were up to 0.8 eV too deep; formation energies were 0.5 eV off for Schottky and Frenkel pairs, nearly all in halides, and a like calculation of neutral oxygen vacancies was 0.8 eV off."}, "notes": ["Charges from +1 to −1 were calculated, in a supercell of 64 atoms whose images lie 9.6 Å apart. There, at one mean-value k-point, away from Γ, VASP relaxed five defect structures with PBEsol, and then, with r²SCAN+rVV10, the best at each charge that the defect held. A relaxation stops, often at its first step in the second functional, once it is predicted to gain under 4 meV more in the first or 8 meV in the second, and that gain is counted. One that runs out of steps may have up to 50 meV left. The size correction (after Kumagai and Oba) uses a static permittivity of 3.7 to 4.6 by axis.", "The remaining notes are on the crystal's structure and ground state.", "The gap in r²SCAN+rVV10 is typically 20 to 30% too narrow, by our tests."], "caution": "Some of these results are doubtful; see the notes after them.", "values": {"host_band_gap_eV": 7.27, "stable_charges": [0, -1], "further_charges_may_be_stable": true, "transition_levels": [{"charges": "0/-1", "above_valence_band_eV": 2.88, "below_conduction_band_eV": 4.39, "kind": "hole localised at the defect"}], "formation_energy_with_fermi_level_at_valence_band_top_eV": {"0": 2.05, "-1": 4.93}, "formation_energy_with_fermi_level_in_mid_gap_eV": 1.3, "growth_for_these_energies": {"favours_the_defect": "most", "chemical_potentials_from_elements_at_0_K_eV": {"K": -3.21}, "in_equilibrium_with": ["O₂ gas at 1000 K and 1 bar", "solid H₂O from the Materials Project", "solid KHF₂ from the Materials Project"]}, "opposite_growth": {"chemical_potentials_from_elements_at_0_K_eV": {"K": -2.28}, "in_equilibrium_with": ["H₂ gas at 1000 K and 1 bar", "solid KF from the Materials Project", "solid KOH·2H₂O from the Materials Project"], "adds_to_formation_energy_eV": 0.94}, "unpaired_electrons": {"0": 1, "-1": 0}, "capture_of_a_carrier": {"charge_before": 0, "captures": "electron", "zero_phonon_line_eV": 4.39, "relaxation_energy_eV": 1.89, "mean_phonon_energy_meV": 201, "huang_rhys_factor": null, "classical_barrier_to_nonradiative_capture_eV": 0.82, "emission_peak_if_radiative_eV": 2.5, "emission_width_at_300_K_eV": 1.45}}, "structure": {"cell": {"a": 4.054, "b": 5.099, "c": 8.654}, "sites": [["K", "2a", 0, 0.1093, 0], ["O", "2a", 0, 0.3009, 0.2903], ["O", "2b", 0.5, 0.2068, 0.6048], ["H", "2b", 0.5, 0.2739, 0.7106], ["H", "2b", 0.5, 0.3621, 0.5386], ["H", "4c", 0.1906, 0.4054, 0.3228], ["F", "2b", 0.5, 0.4028, 0.893]], "relaxed_in": "r²SCAN+rVV10", "starting_structure": "a calculated one from the Materials Project"}, "ground_state": {"method": "r²SCAN+rVV10", "program": "our DFT code", "energy_above_hull_meV_per_atom": 0, "magnetic_order": "none"}, "notes_on_the_results": {"notes": ["Aligned by the mean electrostatic potential, HSE06's valence-band top lies 0.94 eV below r²SCAN+rVV10's, and its conduction-band bottom 0.50 eV above r²SCAN+rVV10's, whose gap is 5.83 eV with the supercell's settings. Unless it is said below, a deep level stays put while those edges move, so its depth changes by that edge's shift.", "At the level (0/−1) the hole is localised on a single O (one with 2 H and 1 K neighbours). Its energy is taken from the orbital that it empties, in the distorted cell with that orbital filled, since r²SCAN would spread it out, and moves with the valence-band top from r²SCAN to HSE06. It isn't known whether the defect can turn positive, since no starting structure put a second hole into the first one's distortion.", "At a charge of −1, its 2 nearest F (at first 2.68 Å away) move about 0.25 Å outwards, its 4 nearest O (at first 2.70 to 2.77 Å away) move about 0.15 Å outwards, and its 8 nearest H (at first 3.01 to 3.27 Å away) move about 0.05 Å outwards. At a charge of 0 the defect has the localised hole. 94% of its orbital is on one O. The O's 2 bonds to H, of 0.98 Å, lengthen by 0.11 Å, and its bond to K, of 2.63 Å, lengthens by 0.34 Å.", "At a charge of 0 the defect can capture an electron from the conduction-band bottom, which frees 4.39 eV. The atoms then move, by 2.6 amu^½ Å in mass-weighted distance, and give 1.89 eV to phonons, so the emission peaks at 2.50 eV. Of that relaxation, 0.58 eV is the correction for the cell's size, mostly for the ions' polarisation beyond it. The motion and its forces are only those within the cell. By the forces that set off that motion, the phonons' mean energy is 201 meV, and so the Huang–Rhys factor is 9.4. That makes the band 1.45 eV wide at half its height in the cold, and 1.45 eV at 300 K. The two states' parabolas cross 0.82 eV up, which is the classical barrier to capture without light. Any error in HSE06's gap passes into these energies. Stiff modes rule the phonons' mean energy, and far softer ones the atoms' motion, so that Huang–Rhys factor can't be trusted. In our tests in GaN, this method's emission peaks were 0.15 to 0.9 eV too low.", "By this method a hole also traps itself in the perfect crystal, by 1.61 eV, so no more than the rest of its depth binds it to the defect.", "F₂, H₂ and O₂ are taken as no richer than at 1000 K and 1 bar, and all else is at 0 K. With the Fermi level less than 2.34 eV below the conduction-band bottom its energy is below zero, so it would form until it had pushed the Fermi level back.", "HSE06 often makes so wide a gap too narrow, by a few tenths of an eV or, in the widest, by over 2 eV, so levels may lie further from one edge or both than is given, and one just inside the true gap may be missed. The edges' error also passes into the formation energies of charged states, and of those with a shallow or localised carrier."]}, "run_times": {"this_property": ["Our DFT code, r²SCAN single point, 2 runs (16 atoms): 8 s (48 k-points) and 15 s (210 k-points) on 4 vCPUs (AMD EPYC).", "Our DFT code, r²SCAN single point with band energies (16 atoms, 48 k-points, bands at 85 k-points): 7 s on 16 vCPUs (AMD EPYC).", "Our DFT code, r²SCAN single point with band energies, 2 runs (16 atoms, 48 k-points): 8 s (bands at 8 k-points) and 10 s (bands at 16 k-points) on 4 vCPUs (AMD EPYC).", "Our DFT code, HSE06 single point (16 atoms, 32 k-points): 20 s on 16 vCPUs (Intel Xeon).", "Our DFT code, r²SCAN single point with band energies (16 atoms, 108 k-points, bands at 4 k-points): 14 s on 4 vCPUs (Intel Xeon).", "Our DFT code, r²SCAN DFPT Γ-point phonons, permittivity and Born charges with their ground state (16 atoms, 48 k-points, further k-points of its own for the field's response): 39 s on 4 vCPUs (AMD EPYC 9R45).", "pydefect, finite-size charge corrections, 12 runs: 2 to 3 s each on 4 vCPUs (AMD EPYC), summing to 26 s.", "Its runs, timed or not, include those on the perfect crystal, and any on an element, but not those behind its hull of competing phases."]}}